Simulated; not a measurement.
{"material": "YPt₃ on H-terminated diamond(110)", "family": "contacts to diamond", "design": {"semiconductor": "diamond", "face": "(110)", "contact": "YPt3", "termination": "H"}, "name": "YPt₃ on H-terminated diamond(110)", "semiconductor": "diamond", "semiconductor_face": "(110)", "contact": "YPt3", "contact_structure": "relaxed from COD 1537937", "contact_space_group": "Pm-3m", "spin": "none, so any magnetic order is left out", "terminating_element": "H", "segregated_element": null, "method": "Periodic cells of alternating semiconductor and contact, each with two interfaces and its own orientation of the contact, which takes the strain. The learned potential PET-MAD chose each cell's endings and arrangement. Our DFT code then relaxed all but the semiconductor's middle in r²SCAN (PAW, 480 eV). A barrier joins r²SCAN's Fermi level to the bulk's HSE06 band edges through the electrostatic potential in that middle, with spin–orbit coupling in the valence edge. It and the interface energy are means of the cell's two interfaces. The interface energy is against the bulk semiconductor and the strained contact, whose strain energy is the learned potential's, at the chemical potentials given, which are in the middle of any range that is left free, and against the pure element for any added atoms. That with no reservoir has each cell at the potentials that favour it least, of those that the two crystals allow. A relaxation has settled once its forces are under 0.12 eV/Å and the next step promises under 0.03 eV, or once they are under 0.35 eV/Å and two steps have gained under 0.03 eV.", "check_against_measurements": {"summary": "This method failed its comparison with measurements on such contacts. Against published hole barriers of 38 contacts on bare or terminated diamond, it was 0.62 eV off (root mean square), and 0.31 eV too high on average. The difference between two contacts or terminations was 0.66 eV off, which ties with the 0.67 eV of predicting none. Compounds and interface energies are unchecked. That comparison came before terminated faces were made to keep their order, and a rerun of most of those cases was no better. The calculated gap is 5.30 eV, against a measured 5.47 (as quoted by Baumann and Nemanich, Journal of Applied Physics 83, 2072, 1998). So these values are this method's, and aren't known to be a real contact's.", "properties": {}}, "notes": ["with one cell, the barrier is that of the arrangement found, and another search could give a different one", "every interface is clean and at 0 K; the search lets the outer 3 to 4 Å of each crystal mix, which for a reactive metal can take up most or all of the contact, as that may be only 11 Å thick", "the search is short and can miss the lowest arrangement, and the barriers have no image lowering or band bending", "the k-mesh is shifted to leave out the zone's centre, so states at a band's very edge aren't sampled; a negative barrier means that the Fermi level lies in the band, and its size is rough", "VASP supplied the band edges' small steps from the k-mesh to the true extrema, and the spin–orbit shift", "each face has one terminating atom for each of its outer atoms, and the search favoured arrangements that keep that layer on it under the contact"], "caution": "Some of these results are doubtful; see the notes after them.", "electron_barrier_eV": 4.77, "hole_barrier_eV": 0.52, "hse06_band_gap_eV": 5.3, "interface_energy_J_per_m2": 0.43, "interface_energy_with_no_reservoir_J_per_m2": 1.07, "values_are": "means over the cells", "cells_without_a_result": 0, "barrier_standard_error_eV": 0.14, "barrier_standard_error_is": "from the 0.14 eV by which such a contact's cells usually scatter", "chemical_potentials_against_the_elements_eV": {"C": 0.0, "Y": -2.14, "Pt": -0.71}, "cells": [{"contact_face": "(100)", "contact_strains_percent": [6.5, 0.4], "area_angstrom2": 53.8, "formula": "C192H24Pt30Y12", "electron_barrier_eV": 4.77, "hole_barrier_eV": 0.52, "interface_energy_J_per_m2": 0.43, "k_mesh": [6, 2, 1], "largest_force_eV_per_angstrom": 0.275, "relaxation_settled": true, "thickest_mixed_layer_angstrom": 0.0, "contact_atoms": 42, "contact_atoms_over_3.6_angstrom_from_the_semiconductors": 42, "structure_from_the_learned_potential": {"lattice_angstrom": [[2.518, 3.561, 0.0], [-10.071, 7.121, 0.0], [-2.416, 3.817, 38.402]], "species": ["Pt", "Pt", "Pt", "Pt", "Pt", "Pt", "Pt", "Pt", "Pt", "Y", "Y", "Y", "H", "H", "H", "H", "H", "H", "H", "H", "H", "H", "H", "H", "C", "C", "C", "C", "C", "C", "C", "C", "C", "C", "C", "C", "C", "C", "C", "C", "C", "C", "C", "C", "C", "C", "C", "C", "C", "C", "C", "C", "C", "C", "C", "C", "C", "C", "C", "C", "C", "C", "C", "C", "C", "C", "C", "C", "C", "C", "C", "C", "C", "C", "C", "C", "C", "C", "C", "C", "C", "C", "C", "C", "C", "C", "C", "C", "C", "C", "C", "C", "C", "C", "C", "C", "C", "C", "C", "C", "C", "C", "C", "C", "C", "C", "C", "C", "C", "C", "C", "C", "C", "C", "C", "C", "C", "C", "C", "C", "C", "C", "C", "C", "C", "C", "C", "C", "C", "C", "C", "C", "C", "C", "C", "C", "C", "C", "C", "C", "C", "C", "C", "C", "C", "C", "C", "C", "C", "C", "C", "C", "C", "C", "C", "C", "C", "C", "C", "C", "C", "C", "C", "C", "C", "C", "C", "C", "C", "C", "C", "C", "C", "C", "C", "C", "C", "C", "C", "C", "C", "C", "C", "C", "C", "C", "C", "C", "C", "C", "C", "C", "C", "C", "C", "C", "C", "C", "C", "C", "C", "C", "C", "C", "C", "C", "C", "C", "C", "C", "C", "C", "C", "C", "C", "C", "H", "H", "H", "H", "H", "H", "H", "H", "H", "H", "H", "H", "Y", "Y", "Y", "Pt", "Pt", "Pt", "Pt", "Pt", "Pt", "Pt", "Pt", "Pt", "Y", "Pt", "Y", "Pt", "Y", "Pt", "Pt", "Pt", "Pt", "Pt", "Pt", "Pt", "Y", "Pt", "Y", "Pt", "Y", "Pt"], "cartesian_positions_angstrom": [[-5.522, 4.168, -15.201], [-2.16, 1.796, -15.198], [-8.877, 6.545, -15.194], [-2.584, 4.765, -15.178], [0.774, 2.392, -15.168], [-5.946, 7.131, -15.169], [-3.844, 2.982, -13.386], [-7.203, 5.343, -13.38], [-0.485, 0.611, -13.371], [-4.26, 5.942, -13.14], [-0.913, 3.575, -13.14], [-7.618, 8.324, -13.134], [-2.508, 6.8, -10.329], [-6.272, 8.328, -10.328], [-6.303, 4.784, -10.336], [-7.551, 6.798, -10.322], [-1.266, 4.78, -10.325], [-7.551, 10.368, -10.332], [-1.246, 1.222, -10.332], [0.021, 3.264, -10.324], [-2.527, 3.246, -10.328], [-5.043, 6.819, -10.326], [-8.839, 8.316, -10.313], [-3.776, 4.75, -10.322], [-2.517, 6.213, -9.404], [-6.294, 5.361, -9.404], [-7.556, 9.774, -9.408], [-6.294, 8.926, -9.406], [-7.552, 6.211, -9.398], [-1.256, 5.365, -9.397], [-5.036, 6.216, -9.406], [1.258, 1.798, -9.393], [-1.255, 1.808, -9.405], [-3.777, 5.364, -9.408], [0.006, 2.659, -9.404], [-2.517, 2.658, -9.402], [-2.519, 7.126, -8.176], [-7.551, 7.127, -8.174], [-3.777, 8.01, -8.174], [-6.294, 8.013, -8.177], [-5.036, 7.127, -8.174], [-10.07, 7.121, -8.174], [-8.812, 8.005, -8.171], [-1.252, 0.891, -8.177], [-1.256, 4.452, -8.171], [0.004, 3.57, -8.176], [-2.517, 3.572, -8.174], [-3.78, 4.45, -8.179], [-6.297, 5.342, -6.915], [-6.293, 8.905, -6.916], [-2.514, 6.234, -6.915], [-7.553, 6.237, -6.913], [1.258, 1.776, -6.913], [-7.556, 9.789, -6.917], [-1.258, 1.783, -6.916], [-1.252, 5.346, -6.914], [0.003, 2.672, -6.918], [-5.035, 6.231, -6.918], [-2.513, 2.678, -6.917], [-3.773, 5.343, -6.92], [-3.777, 8.012, -5.66], [-5.036, 7.121, -5.659], [-2.517, 7.125, -5.659], [-6.294, 8.014, -5.661], [-7.553, 7.125, -5.656], [-8.814, 8.01, -5.659], [-1.257, 4.455, -5.66], [0.001, 3.563, -5.66], [-1.255, 0.891, -5.66], [-10.07, 7.117, -5.66], [-2.517, 3.568, -5.662], [-3.776, 4.455, -5.663], [-5.036, 6.229, -4.403], [-6.294, 5.34, -4.404], [-1.261, 1.783, -4.404], [-6.293, 8.906, -4.403], [1.256, 1.779, -4.405], [-0.001, 2.669, -4.404], [-7.55, 6.23, -4.405], [-2.514, 6.23, -4.407], [-7.557, 9.788, -4.404], [-2.518, 2.675, -4.408], [-1.255, 5.343, -4.402], [-3.775, 5.343, -4.404], [-7.553, 7.121, -3.147], [-6.294, 8.011, -3.147], [-2.518, 7.121, -3.147], [-3.777, 4.451, -3.147], [-5.036, 7.121, -3.147], [-3.777, 8.011, -3.147], [-2.518, 3.561, -3.147], [-1.259, 4.451, -3.147], [-7.553, 10.682, -3.147], [-8.812, 8.011, -3.147], [0.0, 3.561, -3.147], [-1.259, 0.89, -3.147], [-6.294, 8.902, -1.888], [-7.553, 6.231, -1.888], [-3.777, 5.341, -1.888], [-2.518, 6.231, -1.888], [-6.294, 5.341, -1.888], [-5.036, 6.231, -1.888], [-1.259, 5.341, -1.888], [-2.518, 2.67, -1.888], [-8.812, 8.902, -1.888], [-7.553, 9.792, -1.888], [-1.259, 1.78, -1.888], [0.0, 2.67, -1.888], [-7.553, 7.121, -0.629], [-6.294, 8.011, -0.629], [-2.518, 7.121, -0.629], [-3.777, 4.451, -0.629], [-5.036, 7.121, -0.629], [-3.777, 8.011, -0.629], [-2.518, 3.561, -0.629], [-1.259, 4.451, -0.629], [-7.553, 10.682, -0.629], [-8.812, 8.011, -0.629], [0.0, 3.561, -0.629], [1.259, 4.451, -0.629], [-6.294, 8.902, 0.629], [-7.553, 6.231, 0.629], [-3.777, 5.341, 0.629], [-2.518, 6.231, 0.629], [-6.294, 5.341, 0.629], [-5.036, 6.231, 0.629], [-1.259, 5.341, 0.629], [-2.518, 2.67, 0.629], [-8.812, 8.902, 0.629], [-7.553, 9.792, 0.629], [-1.259, 1.78, 0.629], [0.0, 2.67, 0.629], [-7.553, 7.121, 1.888], [-6.294, 8.011, 1.888], [-2.518, 7.121, 1.888], [-3.777, 4.451, 1.888], [-5.036, 7.121, 1.888], [-3.777, 8.011, 1.888], [-2.518, 3.561, 1.888], [-1.259, 4.451, 1.888], [-7.553, 10.682, 1.888], [-8.812, 8.011, 1.888], [0.0, 3.561, 1.888], [1.259, 4.451, 1.888], [-6.294, 8.902, 3.147], [-7.553, 6.231, 3.147], [-3.777, 5.341, 3.147], [-2.518, 6.231, 3.147], [-6.294, 5.341, 3.147], [-5.036, 6.231, 3.147], [-1.259, 5.341, 3.147], [-2.518, 2.67, 3.147], [-8.812, 8.902, 3.147], [-7.553, 9.792, 3.147], [-1.259, 1.78, 3.147], [0.0, 2.67, 3.147], [-3.774, 8.013, 4.406], [-8.81, 8.01, 4.404], [-6.29, 8.012, 4.406], [-2.515, 3.559, 4.406], [0.004, -0.001, 4.405], [1.262, 4.446, 4.404], [-3.772, 4.45, 4.405], [-5.034, 3.563, 4.404], [0.003, 3.559, 4.405], [-7.55, 7.123, 4.405], [-5.031, 7.123, 4.404], [-1.256, 4.446, 4.401], [-8.814, 8.9, 5.659], [-6.294, 5.339, 5.664], [-3.779, 5.341, 5.66], [-5.038, 6.232, 5.66], [-1.26, 1.777, 5.66], [-6.292, 8.904, 5.662], [-0.002, 2.667, 5.658], [-2.519, 2.667, 5.66], [-7.556, 9.791, 5.663], [-7.55, 6.235, 5.664], [-2.518, 6.231, 5.661], [-1.26, 5.338, 5.657], [-10.07, 7.125, 6.918], [-1.258, 4.449, 6.914], [-5.033, 7.122, 6.916], [-7.55, 7.127, 6.921], [-3.776, 8.012, 6.92], [-0.0, 3.558, 6.913], [-2.517, 3.559, 6.916], [-1.261, 0.891, 6.919], [-8.81, 8.014, 6.916], [-6.289, 8.016, 6.921], [-5.035, 3.56, 6.92], [-3.775, 4.454, 6.92], [-7.548, 6.234, 8.18], [-1.262, 5.34, 8.174], [-7.554, 9.791, 8.177], [-2.522, 2.663, 8.174], [-1.257, 1.789, 8.175], [-6.292, 8.911, 8.18], [-2.517, 6.226, 8.18], [-8.809, 8.903, 8.179], [-3.78, 5.346, 8.181], [0.004, 2.666, 8.171], [-5.037, 6.232, 8.178], [-6.293, 5.344, 8.179], [-1.262, 4.428, 9.405], [1.254, 4.435, 9.398], [-6.293, 7.996, 9.405], [-7.553, 7.146, 9.408], [-2.52, 3.577, 9.4], [-3.775, 4.434, 9.412], [-0.001, 0.028, 9.399], [-3.777, 7.992, 9.409], [-5.035, 3.582, 9.409], [-0.002, 3.578, 9.404], [-5.037, 7.142, 9.407], [-8.812, 7.997, 9.412], [-1.239, 1.479, 10.316], [-1.28, 5.018, 10.331], [0.003, 2.982, 10.326], [-3.771, 5.017, 10.339], [-2.523, 2.993, 10.327], [-7.538, 6.556, 10.334], [-6.291, 8.587, 10.329], [-7.573, 10.108, 10.322], [-6.288, 5.046, 10.321], [-2.507, 6.538, 10.328], [-5.042, 6.551, 10.33], [-8.821, 8.59, 10.336], [0.032, 5.025, 13.136], [-6.675, 9.772, 13.144], [-3.324, 7.402, 13.146], [0.453, 2.057, 13.384], [-2.898, 4.443, 13.397], [-6.259, 6.802, 13.402], [1.711, 3.838, 15.176], [-1.638, 6.219, 15.179], [-5.003, 8.584, 15.185], [-7.942, 7.993, 15.208], [-1.223, 3.242, 15.205], [-4.579, 5.619, 15.214], [-3.32, 7.396, 17.22], [-6.26, 6.804, 17.235], [0.036, 5.023, 17.215], [-2.9, 4.431, 17.234], [-6.681, 9.771, 17.216], [0.454, 2.057, 17.232], [-5.001, 8.582, 19.206], [-4.579, 5.617, 19.208], [-1.642, 6.207, 19.208], [-1.224, 3.243, 19.208], [1.711, 3.835, 19.206], [-7.94, 7.991, 19.206], [-3.32, 7.393, 21.197], [-6.258, 6.802, 21.177], [0.035, 5.02, 21.2], [-2.901, 4.427, 21.18], [-6.681, 9.768, 21.194], [0.453, 2.053, 21.179]]}, "structure_relaxed_in_r2scan": {"lattice_angstrom": [[2.518, 3.561, 0.0], [-10.071, 7.121, 0.0], [-2.418, 3.825, 38.285]], "species": ["Pt", "Pt", "Pt", "Pt", "Pt", "Pt", "Pt", "Pt", "Pt", "Y", "Y", "Y", "H", "H", "H", "H", "H", "H", "H", "H", "H", "H", "H", "H", "C", "C", "C", "C", "C", "C", "C", "C", "C", "C", "C", "C", "C", "C", "C", "C", "C", "C", "C", "C", "C", "C", "C", "C", "C", "C", "C", "C", "C", "C", "C", "C", "C", "C", "C", "C", "C", "C", "C", "C", "C", "C", "C", "C", "C", "C", "C", "C", "C", "C", "C", "C", "C", "C", "C", "C", "C", "C", "C", "C", "C", "C", "C", "C", "C", "C", "C", "C", "C", "C", "C", "C", "C", "C", "C", "C", "C", "C", "C", "C", "C", "C", "C", "C", "C", "C", "C", "C", "C", "C", "C", "C", "C", "C", "C", "C", "C", "C", "C", "C", "C", "C", "C", "C", "C", "C", "C", "C", "C", "C", "C", "C", "C", "C", "C", "C", "C", "C", "C", "C", "C", "C", "C", "C", "C", "C", "C", "C", "C", "C", "C", "C", "C", "C", "C", "C", "C", "C", "C", "C", "C", "C", "C", "C", "C", "C", "C", "C", "C", "C", "C", "C", "C", "C", "C", "C", "C", "C", "C", "C", "C", "C", "C", "C", "C", "C", "C", "C", "C", "C", "C", "C", "C", "C", "C", "C", "C", "C", "C", "C", "C", "C", "C", "C", "C", "C", "C", "C", "C", "C", "C", "C", "H", "H", "H", "H", "H", "H", "H", "H", "H", "H", "H", "H", "Y", "Y", "Y", "Pt", "Pt", "Pt", "Pt", "Pt", "Pt", "Pt", "Pt", "Pt", "Y", "Pt", "Y", "Pt", "Y", "Pt", "Pt", "Pt", "Pt", "Pt", "Pt", "Pt", "Y", "Pt", "Y", "Pt", "Y", "Pt"], "cartesian_positions_angstrom": [[-5.522, 4.163, -15.17], [-2.163, 1.787, -15.168], [-8.879, 6.538, -15.167], [-2.583, 4.758, -15.128], [0.773, 2.381, -15.128], [-5.942, 7.129, -15.124], [-3.843, 2.98, -13.371], [-7.2, 5.347, -13.369], [-0.486, 0.601, -13.361], [-4.263, 5.942, -13.15], [-0.905, 3.567, -13.158], [-7.621, 8.322, -13.151], [-2.507, 6.805, -10.341], [-6.288, 8.325, -10.338], [-6.31, 4.773, -10.339], [-7.559, 6.785, -10.342], [-1.268, 4.775, -10.341], [-7.563, 10.369, -10.338], [-1.257, 1.199, -10.344], [0.005, 3.237, -10.339], [-2.544, 3.231, -10.34], [-5.052, 6.817, -10.328], [-8.83, 8.331, -10.338], [-3.775, 4.753, -10.334], [-2.523, 6.217, -9.416], [-6.301, 5.357, -9.413], [-7.556, 9.772, -9.419], [-6.301, 8.916, -9.415], [-7.561, 6.212, -9.41], [-1.266, 5.359, -9.415], [-5.041, 6.209, -9.413], [1.253, 1.803, -9.416], [-1.267, 1.786, -9.419], [-3.78, 5.356, -9.417], [-0.012, 2.647, -9.413], [-2.522, 2.644, -9.415], [-2.523, 7.12, -8.182], [-7.559, 7.124, -8.183], [-3.78, 8.006, -8.183], [-6.301, 8.008, -8.183], [-5.04, 7.126, -8.185], [-10.076, 7.124, -8.188], [-8.818, 8.007, -8.189], [-1.266, 0.881, -8.183], [-1.266, 4.443, -8.19], [-0.006, 3.558, -8.182], [-2.522, 3.557, -8.187], [-3.779, 4.444, -8.186], [-6.298, 5.339, -6.926], [-6.301, 8.902, -6.921], [-2.522, 6.228, -6.919], [-7.556, 6.229, -6.922], [1.255, 1.777, -6.927], [-7.561, 9.793, -6.925], [-1.264, 1.776, -6.924], [-1.265, 5.335, -6.926], [-0.006, 2.665, -6.922], [-5.042, 6.232, -6.922], [-2.525, 2.666, -6.925], [-3.782, 5.341, -6.925], [-3.781, 8.013, -5.666], [-5.035, 7.12, -5.664], [-2.52, 7.124, -5.667], [-6.294, 8.006, -5.666], [-7.559, 7.122, -5.667], [-8.82, 8.01, -5.666], [-1.263, 4.447, -5.666], [-0.005, 3.557, -5.668], [-1.266, 0.886, -5.668], [-10.077, 7.121, -5.666], [-2.52, 3.556, -5.666], [-3.776, 4.448, -5.667], [-5.037, 6.23, -4.406], [-6.296, 5.34, -4.405], [-1.262, 1.775, -4.409], [-6.296, 8.898, -4.409], [1.255, 1.78, -4.407], [-0.006, 2.67, -4.408], [-7.555, 6.231, -4.405], [-2.522, 6.231, -4.407], [-7.554, 9.791, -4.407], [-2.519, 2.669, -4.405], [-1.261, 5.34, -4.408], [-3.78, 5.338, -4.409], [-7.553, 7.121, -3.147], [-6.294, 8.011, -3.147], [-2.518, 7.121, -3.147], [-3.777, 4.451, -3.147], [-5.036, 7.121, -3.147], [-3.777, 8.011, -3.147], [-2.518, 3.561, -3.147], [-1.259, 4.451, -3.147], [-7.553, 10.682, -3.147], [-8.812, 8.011, -3.147], [0.0, 3.561, -3.147], [-1.259, 0.89, -3.147], [-6.294, 8.902, -1.888], [-7.553, 6.231, -1.888], [-3.777, 5.341, -1.888], [-2.518, 6.231, -1.888], [-6.294, 5.341, -1.888], [-5.036, 6.231, -1.888], [-1.259, 5.341, -1.888], [-2.518, 2.67, -1.888], [-8.812, 8.902, -1.888], [-7.553, 9.792, -1.888], [-1.259, 1.78, -1.888], [0.0, 2.67, -1.888], [-7.553, 7.121, -0.629], [-6.294, 8.011, -0.629], [-2.518, 7.121, -0.629], [-3.777, 4.451, -0.629], [-5.036, 7.121, -0.629], [-3.777, 8.011, -0.629], [-2.518, 3.561, -0.629], [-1.259, 4.451, -0.629], [-7.553, 10.682, -0.629], [-8.812, 8.011, -0.629], [0.0, 3.561, -0.629], [1.259, 4.451, -0.629], [-6.294, 8.902, 0.629], [-7.553, 6.231, 0.629], [-3.777, 5.341, 0.629], [-2.518, 6.231, 0.629], [-6.294, 5.341, 0.629], [-5.036, 6.231, 0.629], [-1.259, 5.341, 0.629], [-2.518, 2.67, 0.629], [-8.812, 8.902, 0.629], [-7.553, 9.792, 0.629], [-1.259, 1.78, 0.629], [0.0, 2.67, 0.629], [-7.553, 7.121, 1.888], [-6.294, 8.011, 1.888], [-2.518, 7.121, 1.888], [-3.777, 4.451, 1.888], [-5.036, 7.121, 1.888], [-3.777, 8.011, 1.888], [-2.518, 3.561, 1.888], [-1.259, 4.451, 1.888], [-7.553, 10.682, 1.888], [-8.812, 8.011, 1.888], [0.0, 3.561, 1.888], [1.259, 4.451, 1.888], [-6.294, 8.902, 3.147], [-7.553, 6.231, 3.147], [-3.777, 5.341, 3.147], [-2.518, 6.231, 3.147], [-6.294, 5.341, 3.147], [-5.036, 6.231, 3.147], [-1.259, 5.341, 3.147], [-2.518, 2.67, 3.147], [-8.812, 8.902, 3.147], [-7.553, 9.792, 3.147], [-1.259, 1.78, 3.147], [0.0, 2.67, 3.147], [-3.781, 8.008, 4.404], [-8.818, 8.008, 4.404], [-6.302, 8.009, 4.404], [-2.522, 3.558, 4.408], [-0.006, -0.005, 4.41], [1.253, 4.449, 4.406], [-3.781, 4.45, 4.404], [-5.039, 3.557, 4.411], [-0.006, 3.555, 4.411], [-7.56, 7.116, 4.41], [-5.042, 7.117, 4.41], [-1.263, 4.451, 4.409], [-8.813, 8.895, 5.665], [-6.299, 5.337, 5.665], [-3.779, 5.337, 5.666], [-5.039, 6.225, 5.667], [-1.261, 1.778, 5.665], [-6.298, 8.898, 5.666], [-0.001, 2.664, 5.673], [-2.521, 2.669, 5.67], [-7.558, 9.783, 5.666], [-7.558, 6.224, 5.664], [-2.518, 6.226, 5.669], [-1.26, 5.337, 5.669], [-10.077, 7.114, 6.923], [-1.269, 4.45, 6.928], [-5.043, 7.112, 6.927], [-7.56, 7.115, 6.919], [-3.785, 8.007, 6.925], [-0.008, 3.56, 6.929], [-2.526, 3.559, 6.928], [-1.264, 0.887, 6.923], [-8.819, 8.009, 6.927], [-6.3, 8.005, 6.922], [-5.041, 3.557, 6.924], [-3.785, 4.447, 6.923], [-7.562, 6.226, 8.184], [-1.267, 5.344, 8.192], [-7.56, 9.783, 8.188], [-2.522, 2.668, 8.193], [-1.266, 1.776, 8.19], [-6.3, 8.901, 8.183], [-2.529, 6.228, 8.187], [-8.822, 8.904, 8.186], [-3.784, 5.339, 8.184], [-0.01, 2.666, 8.192], [-5.04, 6.223, 8.187], [-6.301, 5.344, 8.185], [-1.261, 4.427, 9.419], [1.254, 4.428, 9.423], [-6.305, 7.987, 9.409], [-7.564, 7.136, 9.416], [-2.524, 3.578, 9.422], [-3.781, 4.433, 9.417], [-0.01, 0.012, 9.418], [-3.784, 7.993, 9.415], [-5.039, 3.577, 9.419], [-0.002, 3.574, 9.426], [-5.045, 7.138, 9.415], [-8.825, 7.99, 9.417], [-1.245, 1.461, 10.346], [-1.278, 5.022, 10.34], [0.005, 2.979, 10.345], [-3.775, 5.018, 10.341], [-2.529, 2.996, 10.349], [-7.544, 6.555, 10.344], [-6.3, 8.568, 10.337], [-7.577, 10.098, 10.34], [-6.315, 5.032, 10.336], [-2.511, 6.533, 10.336], [-5.064, 6.55, 10.339], [-8.83, 8.573, 10.344], [0.038, 5.016, 13.191], [-6.681, 9.771, 13.198], [-3.322, 7.395, 13.192], [0.455, 2.055, 13.402], [-2.902, 4.43, 13.412], [-6.26, 6.797, 13.414], [1.713, 3.835, 15.171], [-1.642, 6.208, 15.167], [-5.002, 8.579, 15.17], [-7.94, 7.99, 15.211], [-1.222, 3.239, 15.21], [-4.581, 5.614, 15.213], [-3.322, 7.394, 17.194], [-6.26, 6.801, 17.179], [0.034, 5.021, 17.194], [-2.902, 4.426, 17.178], [-6.68, 9.768, 17.194], [0.454, 2.054, 17.181], [-5.001, 8.581, 19.165], [-4.582, 5.614, 19.165], [-1.644, 6.207, 19.165], [-1.224, 3.24, 19.165], [1.712, 3.834, 19.165], [-7.939, 7.988, 19.165], [-3.323, 7.394, 21.135], [-6.26, 6.801, 21.15], [0.035, 5.021, 21.136], [-2.903, 4.427, 21.149], [-6.681, 9.768, 21.135], [0.453, 2.054, 21.152]]}}], "notes_on_the_results": {"notes": ["at hole barriers under 0.59 eV the Fermi level is inside r²SCAN's own valence band, whose holes may hold the barrier up", "the search could add or remove atoms at the chemical potentials given, as if from a reservoir, and the interface energy includes what that gained; had the two crystals been their only source, with pure elements left over, the same cells would give 1.07 J/m², or less if those elements reacted in turn"]}, "run_times": ["structure search with the learned potential PET-MAD, 2 runs (114 to 258 atoms): 1,011 to 1,535 s each on 16 vCPUs (AMD EPYC).", "r²SCAN relaxation in our DFT code (258 atoms): 804 s on 16 vCPUs (Intel Xeon).", "r²SCAN single point in our DFT code (258 atoms): 549 s on 16 vCPUs (AMD EPYC)."]}